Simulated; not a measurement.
{"material": "amorphous Sb₂₉Ge₂₆Te₂₄Se₂₁", "nominal_atomic_percent": {"Ge": 26.0, "Sb": 29.0, "Se": 21.0, "Te": 24.0}, "how_its_cells_were_made": "A learned potential (a NEP) cooled 6 melts of about 100 atoms (starting temperature 1200 K) at 0.7 K/ps, under 0.3 GPa, and another, PET-MAD, annealed them. VASP, in r²SCAN+rVV10 without spin, then relaxed each glass's atoms and volume at 0 K. The melts were cooled under a load, which was chosen to bring six trial glasses near their measured densities. So fast a quench leaves more disorder than a real glass has, and the composition may really crystallise or unmix.", "cell": "Number 2 of 6. One cell's values scatter about the glass's.", "atoms_in_the_cell": {"Ge": 27, "Sb": 30, "Se": 22, "Te": 25}, "structure": {"method": "A learned potential's quench, last relaxed in r²SCAN+rVV10 by our DFT code.", "cubic_cell_side_angstrom": 14.699, "positions_angstrom": {"Ge": [[2.58, 7.28, 2.49], [6.12, 7.46, 11.56], [10.21, 13.99, 9.16], [14.4, 6.8, 7.83], [10.2, 12.43, 11.06], [13.57, 5.5, 2.57], [4.17, 14.24, 3.55], [10.92, 3.69, 8.87], [11.53, 5.57, 14.08], [7.71, 8.78, 7.92], [8.57, 6.47, 8.35], [5.58, 2.55, 11.85], [1.55, 10.67, 11.59], [10.96, 6.27, 9.11], [9.7, 10.07, 10.28], [1.44, 7.96, 6.5], [0.1, 2.17, 0.72], [14.38, 4.35, 7.36], [7.22, 5.6, 10.26], [14.32, 3.33, 13.01], [2.0, 9.35, 0.92], [1.09, 3.54, 5.47], [10.0, 11.65, 3.62], [10.19, 4.2, 2.47], [12.84, 2.32, 9.8], [3.61, 13.46, 12.08], [3.38, 10.81, 9.81]], "Sb": [[7.83, 0.55, 2.94], [13.2, 10.08, 5.21], [2.18, 4.6, 12.25], [3.95, 3.7, 1.1], [6.34, 9.31, 2.92], [8.3, 13.14, 12.84], [9.0, 6.34, 13.64], [9.57, 0.97, 13.45], [0.74, 11.16, 3.71], [8.81, 13.27, 6.99], [0.92, 14.19, 6.43], [5.36, 14.47, 14.38], [6.7, 14.57, 10.85], [5.77, 12.84, 1.94], [5.45, 10.17, 7.11], [2.72, 5.65, 9.54], [5.35, 9.16, 13.95], [13.08, 8.73, 12.59], [4.66, 6.4, 6.24], [12.66, 12.65, 12.09], [10.66, 7.8, 11.32], [2.74, 1.21, 0.09], [11.05, 0.4, 1.2], [7.0, 5.69, 4.6], [4.72, 14.42, 7.79], [7.28, 1.83, 0.39], [10.19, 7.81, 2.23], [14.3, 13.84, 3.83], [6.64, 12.52, 8.74], [8.81, 1.52, 9.68]], "Se": [[4.12, 10.75, 1.46], [7.28, 9.42, 10.3], [12.19, 7.61, 7.55], [9.72, 10.19, 7.85], [0.48, 7.05, 10.07], [11.64, 9.91, 2.81], [1.47, 12.58, 13.0], [8.16, 8.02, 4.54], [0.41, 2.96, 9.16], [2.39, 1.65, 6.09], [4.9, 11.36, 11.75], [8.4, 4.85, 6.62], [13.0, 1.56, 12.07], [8.3, 5.11, 1.36], [9.83, 12.84, 1.41], [11.26, 5.92, 3.86], [0.11, 10.7, 1.22], [12.4, 7.45, 0.55], [13.0, 5.31, 12.27], [2.14, 0.15, 2.55], [4.27, 7.76, 9.95], [11.88, 3.63, 0.8]], "Te": [[9.56, 2.43, 4.26], [5.55, 3.78, 9.42], [11.92, 12.85, 5.23], [12.08, 3.5, 6.52], [2.89, 1.91, 11.73], [14.09, 2.88, 3.57], [7.95, 9.76, 0.04], [11.65, 10.74, 13.94], [3.37, 12.83, 5.71], [0.09, 7.57, 4.15], [5.48, 1.71, 4.07], [1.9, 8.52, 13.13], [4.07, 8.73, 4.77], [4.97, 4.85, 13.38], [13.66, 14.41, 0.38], [0.74, 10.45, 7.19], [7.88, 1.28, 7.03], [12.72, 14.57, 8.73], [1.57, 5.29, 0.82], [8.73, 4.16, 11.85], [3.16, 4.81, 4.4], [6.71, 11.54, 5.01], [2.58, 13.51, 9.47], [13.76, 10.61, 10.41], [5.28, 7.02, 1.35]]}}, "density": {"method": "The volume that VASP's r²SCAN+rVV10 gave after the learned potential's quench.", "known_error": "It was about 4% under the measured density in 32 chalcogenide glasses and films.", "g_per_cm3": 5.51}, "thermal_conductivity": {"method": "Calculated by the harmonic theory of Allen and Feldman, in r²SCAN+rVV10 without spin, by our plane-wave PAW DFT code. That relaxed the cell's atoms again at its volume, to 0.003 eV/Å, and found its force constants by perturbation theory, at 300 eV and Γ. They were interpolated to 4×4×4 wavevectors. The long-ranged forces of the Born charges are left out in this cell, where the filled and empty levels at that k-point, which may be a defect's, lie within 0.5 eV, and the levels there are smeared by 0.05 eV. A mode's diffusivity sums its couplings to the others by the heat flux, and we gave that sum's delta function a Gaussian's standard deviation of 0.31 meV, which is four spacings of the lower half of the modes. The modes have Bose–Einstein statistics, and the structure is frozen at every temperature. Anharmonicity, the long free paths of sound waves, any electrons' heat and a film's interfaces are left out.", "known_error": "It usually reads low, and it failed its check on changes. For about 35 chalcogenide glasses and films at room temperature, it gave a median of about 0.75 of the measured value, and 0.6 to 1.15 for eight in ten. Most bulk selenides read about 0.7, as did Ge₂Sb₂Te₅, the best-measured film, while one laboratory's films and two Te-rich glasses mostly read high. It followed the changes among bulk Ge–Ga–Se glasses, but among like tellurides it did worse than assuming none. Other temperatures are unchecked, and many such glasses soften or crystallise below 600 K.", "at_300_k_w_per_m_k": 0.169, "along_x_y_and_z_at_300_k_w_per_m_k": [0.172, 0.16, 0.175], "by_temperature_w_per_m_k": {"100 K": 0.157, "150 K": 0.164, "200 K": 0.167, "250 K": 0.168, "300 K": 0.169, "400 K": 0.17, "500 K": 0.17, "600 K": 0.17}}, "run_times": ["r²SCAN+rVV10 relaxation, perturbation theory and Allen–Feldman sums in our DFT code (104 atoms): 2,773 s on 16 vCPUs (AMD EPYC)."]}